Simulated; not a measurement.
{"series": "Core levels of the products of the adsorption of the compounds MF3 on bare bixbyite In₂O₃(111)", "what_changes": "the central atom M", "about": "These values are gathered from the members' own records, and the series may have further members that aren't given here. A pair of members is compared in the methods that have both. The methods disagree on it if two put it in opposite orders, each by more than any stated margin, and it's otherwise too close to tell if one is within that margin. Signs are counted likewise. A percentage is null where the mean size is within the margin. Agreement between methods doesn't show that they're right.", "quantities": [{"quantity": "F 1s binding energy from the clean face's vacuum level, in eV", "methods_and_checks": ["Plane-wave PAW DFT in VASP 6.6.1, as the difference of total energies with and without a core hole, corrected on a surface for the hole's periodic images. Each functional takes the same structure, which r²SCAN+rVV10 in our DFT code relaxed, mostly from a learned potential's proposal. Each element's binding energies are tied to one measured line, so the functionals' agreement on their size shows little, and it's their changes between members that test them. The runs have a frozen core, and on our test molecules r²SCAN's 2p shifts of Al, Si, P and S were on average 6 to 7% larger than all-electron PySCF's, by up to 0.6 eV, and some metals' were off by as large a share or more. A small shift whose initial- and final-state parts nearly cancel can be off by a larger one. A member with unlike atoms of an element gives the sort that its note names. Unless the quantity names an element, that atom can be of another element from one member to the next, as the one that binds comes first. Outside metals each face has its own zero, its vacuum level, so a change of binding energy between faces includes that of their potentials, and spectra wouldn't show it as it stands. Members can differ in their site and coverage, and their own records have the known errors."], "members": [{"member": "NF3", "note": "1s of F, bonded to 2 In of the surface; the mean of 2 at 688.94 and 1 at 689.66 in r²SCAN; its sort is unchecked against measurements", "r²SCAN": 689.18, "HSE06": 689.07, "PBEsol": 689.13}, {"member": "ClF3", "note": "1s of F, bonded to 3 In of the surface; its sort is unchecked against measurements", "r²SCAN": 689.66, "HSE06": 689.55, "PBEsol": 689.57}], "agreement": {"margin": 0.1, "all methods": {"on_each_member's_sign": {"agree": 2, "disagree": 0}, "on_each_pair's_order": {"agree": 1, "disagree": 0}}, "HSE06 against r²SCAN": {"on_each_member's_sign": {"agree": 2, "disagree": 0}, "on_each_pair's_order": {"agree": 1, "disagree": 0}, "mean_difference": -0.11, "mean_absolute_difference_as_percent_of_the_mean_size": 0.0, "mean_absolute_difference_in_changes_between_members_as_percent_of_their_mean_size": 0.0}, "PBEsol against r²SCAN": {"on_each_member's_sign": {"agree": 2, "disagree": 0}, "on_each_pair's_order": {"agree": 1, "disagree": 0}, "mean_difference": -0.07, "mean_absolute_difference_as_percent_of_the_mean_size": 0.0, "mean_absolute_difference_in_changes_between_members_as_percent_of_their_mean_size": 8.3}}}, {"quantity": "shift of the named atom's line from the free molecule's, in eV", "methods_and_checks": ["Plane-wave PAW DFT in VASP 6.6.1, as the difference of total energies with and without a core hole, corrected on a surface for the hole's periodic images. Each functional takes the same structure, which r²SCAN+rVV10 in our DFT code relaxed, mostly from a learned potential's proposal. Each element's binding energies are tied to one measured line, so the functionals' agreement on their size shows little, and it's their changes between members that test them. The runs have a frozen core, and on our test molecules r²SCAN's 2p shifts of Al, Si, P and S were on average 6 to 7% larger than all-electron PySCF's, by up to 0.6 eV, and some metals' were off by as large a share or more. A small shift whose initial- and final-state parts nearly cancel can be off by a larger one. A member with unlike atoms of an element gives the sort that its note names. Unless the quantity names an element, that atom can be of another element from one member to the next, as the one that binds comes first. Outside metals each face has its own zero, its vacuum level, so a change of binding energy between faces includes that of their potentials, and spectra wouldn't show it as it stands. Members can differ in their site and coverage, and their own records have the known errors."], "members": [{"member": "NF3", "note": "1s of F, bonded to 2 In of the surface; the mean of 2 at -5.86 and 1 at -5.13 in r²SCAN; counted from free NF3's F bonded to N; its sort is unchecked against measurements", "r²SCAN": -5.62, "HSE06": -5.78, "PBEsol": -5.64}, {"member": "ClF3", "note": "2p3/2 of Cl in ClF, bonded to F, and to O of the surface; counted from free ClF3's Cl bonded to 3 F; its own record has a doubt; its sort is unchecked against measurements. Its energy was slow to settle, probably as electrons drifted into a level that the hole pulls down, so every functional's value may include some or all of that transfer.", "r²SCAN": -3.82, "HSE06": -3.55, "PBEsol": -3.68}], "agreement": {"margin": 0.1, "all methods": {"on_each_member's_sign": {"agree": 2, "disagree": 0}, "on_each_pair's_order": {"agree": 1, "disagree": 0}}, "HSE06 against r²SCAN": {"on_each_member's_sign": {"agree": 2, "disagree": 0}, "on_each_pair's_order": {"agree": 1, "disagree": 0}, "mean_difference": 0.055, "mean_absolute_difference_as_percent_of_the_mean_size": 4.6, "mean_absolute_difference_in_changes_between_members_as_percent_of_their_mean_size": 23.9}, "PBEsol against r²SCAN": {"on_each_member's_sign": {"agree": 2, "disagree": 0}, "on_each_pair's_order": {"agree": 1, "disagree": 0}, "mean_difference": 0.06, "mean_absolute_difference_as_percent_of_the_mean_size": 1.7, "mean_absolute_difference_in_changes_between_members_as_percent_of_their_mean_size": 8.9}}}, {"quantity": "shift from the substrate's own line, of a surface atom that the species has changed, in eV", "methods_and_checks": ["Plane-wave PAW DFT in VASP 6.6.1, as the difference of total energies with and without a core hole, corrected on a surface for the hole's periodic images. Each functional takes the same structure, which r²SCAN+rVV10 in our DFT code relaxed, mostly from a learned potential's proposal. Each element's binding energies are tied to one measured line, so the functionals' agreement on their size shows little, and it's their changes between members that test them. The runs have a frozen core, and on our test molecules r²SCAN's 2p shifts of Al, Si, P and S were on average 6 to 7% larger than all-electron PySCF's, by up to 0.6 eV, and some metals' were off by as large a share or more. A small shift whose initial- and final-state parts nearly cancel can be off by a larger one. A member with unlike atoms of an element gives the sort that its note names. Unless the quantity names an element, that atom can be of another element from one member to the next, as the one that binds comes first. Outside metals each face has its own zero, its vacuum level, so a change of binding energy between faces includes that of their potentials, and spectra wouldn't show it as it stands. Members can differ in their site and coverage, and their own records have the known errors."], "members": [{"member": "NF3", "note": "3d5/2 of surface In bonded to 4 O, and to F of the species; its sort is unchecked against measurements", "r²SCAN": 0.37, "HSE06": 0.38, "PBEsol": 0.36}, {"member": "ClF3", "note": "3d5/2 of surface In bonded to 5 O, and to F of the species; its sort is unchecked against measurements", "r²SCAN": 0.12, "HSE06": 0.11, "PBEsol": 0.12}], "agreement": {"margin": 0.1, "all methods": {"on_each_member's_sign": {"agree": 2, "disagree": 0}, "on_each_pair's_order": {"agree": 1, "disagree": 0}}, "HSE06 against r²SCAN": {"on_each_member's_sign": {"agree": 2, "disagree": 0}, "on_each_pair's_order": {"agree": 1, "disagree": 0}, "mean_difference": 0.0, "mean_absolute_difference_as_percent_of_the_mean_size": 4.1, "mean_absolute_difference_in_changes_between_members_as_percent_of_their_mean_size": 8.0}, "PBEsol against r²SCAN": {"on_each_member's_sign": {"agree": 2, "disagree": 0}, "on_each_pair's_order": {"agree": 1, "disagree": 0}, "mean_difference": -0.005, "mean_absolute_difference_as_percent_of_the_mean_size": 2.0, "mean_absolute_difference_in_changes_between_members_as_percent_of_their_mean_size": 4.0}}}]}